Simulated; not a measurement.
{"formula": "Fr3Li2F5", "space_group": "Fmm2", "property": "electric field gradients and quadrupole couplings", "method": {"name": "r²SCAN", "program": "dft", "known_error": "In our tests on 74 crystals, 83 quadrupole couplings of various elements lay typically 10% from the measured ones, and within 25% four times in five, though small ones can be far off."}, "notes": ["The gradients are for atoms at rest. Vzz is the tensor's principal value of largest size. A coupling is the size of eQVzz/h, for the isotope's tabulated quadrupole moment Q (Stone, IAEA, INDC(NDS)-0833, 2021). A site's number counts its element's sites in the structure's order.", "We haven't compared a gradient at Fr1 and Fr2 with measurement, so the known error doesn't cover it.", "The values leave out spin–orbit coupling.", "The remaining notes are on the crystal's structure and ground state.", "Nearly all the compounds of Fr from which the hull is built are copies of like elements' compounds, so a missing competing phase is likelier than usual.", "The gap of a halide in r²SCAN is typically 25 to 35% too narrow, by our tests.", "With spin–orbit coupling a gap in r²SCAN is usually too narrow, so it needn't be nearer the real one than the gap without."], "caution": "Some of these results are doubtful; see the notes after them.", "values": {"sites": {"Fr1": {"Vzz_1e21_V_per_m2": 12.6, "asymmetry": 0.32}, "Fr2": {"Vzz_1e21_V_per_m2": 13.6, "asymmetry": 0.29}, "Li": {"Vzz_1e21_V_per_m2": 0.22, "asymmetry": 0.2, "Vzz_axis": "at 65° to its shortest bond (to F)", "isotope": "7Li", "quadrupole_coupling_size_MHz": 0.211, "highest_NQR_line_MHz": 0.106}, "F1": {"Vzz_1e21_V_per_m2": -0.3, "asymmetry": 0.99}, "F2": {"Vzz_1e21_V_per_m2": -1.12, "asymmetry": 0.79}, "F3": {"Vzz_1e21_V_per_m2": 1.55, "asymmetry": 0.28}}}, "structure": {"cell": {"a": 5.99, "b": 22.682, "c": 6.06}, "sites": [["Fr", "4a", 0, 0, 0], ["Fr", "8c", 0, 0.1373, 0.4961], ["Li", "8c", 0, 0.2214, 0.0239], ["F", "4a", 0, 0, 0.5012], ["F", "8b", 0.25, 0.25, 0.1885], ["F", "8c", 0, 0.1408, 0.9945]], "relaxed_in": "r²SCAN", "starting_structure": "a guess, made by putting other elements into another crystal's structure, with its cell estimated from like compounds, by learned potentials and a fit to DFT's volumes"}, "ground_state": {"method": "r²SCAN", "program": "dft", "energy_above_hull_meV_per_atom": 56, "magnetic_order": "none"}, "notes_on_the_results": {"notes": ["Where the asymmetry is near 1, Vzz's sign and axis say little."]}, "run_times": {"this_property": ["r²SCAN single point with electric field gradients (10 atoms, 200 k-points): 36 s on 4 vCPUs (Intel Xeon)."]}}